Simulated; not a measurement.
{"formula": "Ca2CrRuO6", "space_group": "C2/m", "property": "electronic permittivity and Born charges", "method": {"name": "HSE06 perturbation theory, with the ions held, on the structure from r²SCAN+U (U = 1 eV on Cr), in its magnetic order", "program": "dft", "known_error": "In our tests of HSE06 on 15 magnetic insulators, beside four in which it gave no value or didn't finish, the electronic permittivity was typically 6% from the measured one, and no crystal's mean error was much over 10%, except in two compounds of Eu, whose values were 20 and 51% too high, but no tested crystal had a moment on a 4d or 5d metal."}, "notes": ["The indices and the reflectance, at normal incidence, hold well below the gap and above the vibrations, and the polarisability is by Clausius and Mossotti's relation. A single permittivity is a mean over directions, and the single index and the reflectance follow from the mean electronic permittivity. The principal indices are listed lowest first, and the birefringence is their spread.", "Tensors have x along a and y in the plane of a and b, and a Born tensor is that of the atom at its site's listed position, with a row for each direction of the field. An element's sites are numbered in the structure's order.", "The structure's stability wasn't tested in HSE06.", "The remaining notes are on the crystal's structure and ground state.", "r²SCAN+U can choose the wrong magnetic order, or give one to a crystal that really has none."], "caution": "Some of these results are doubtful; see the notes after them.", "values": {"electronic_permittivity": 6.33, "refractive_index": 2.52, "principal_refractive_indices": [2.499, 2.509, 2.538], "birefringence": 0.039, "reflectance_below_the_gap": 0.186, "electronic_polarisability_Å3_per_formula_unit": 16.9, "electronic_permittivity_tensor": [[6.42, 0, 0.05], [0, 6.25, 0], [0.05, 0, 6.31]], "born_charges_e": [{"site": "Ca", "mean": 2.47, "tensor": [[2.47, 0, 0.06], [0, 2.48, 0], [-0.21, 0, 2.48]]}, {"site": "Cr", "mean": 4.36, "tensor": [[4.42, 0, -0.29], [0, 4.23, 0], [0.38, 0, 4.44]]}, {"site": "Ru", "mean": 7.25, "tensor": [[7.54, 0, 0.97], [0, 7.07, 0], [-0.98, 0, 7.15]]}, {"site": "O1", "mean": -2.79, "tensor": [[-3.49, 0, -1.78], [0, -1.52, 0], [-1.36, 0, -3.34]]}, {"site": "O2", "mean": -2.75, "tensor": [[-2.48, 1.02, 0.69], [1.34, -3.3, -1.13], [0.94, -1.22, -2.47]]}]}, "structure": {"cell": {"a": 9.318, "b": 5.39, "c": 5.431, "beta": 125.6}, "sites": [["Ca", "4i", 0.2502, 0, 0.7369], ["Cr", "2a", 0, 0, 0], ["Ru", "2d", 0, 0.5, 0.5], ["O", "4i", 0.2512, 0, 0.1624], ["O", "8j", 0.0488, 0.2502, 0.2996]], "relaxed_in": "r²SCAN+U (U = 1 eV on Cr)", "starting_structure": "a calculated one from the Alexandria database"}, "ground_state": {"method": "r²SCAN+U", "program": "dft", "energy_above_hull_meV_per_atom": 17, "magnetic_order": "ferrimagnetic"}, "notes_on_the_results": {"notes": ["Where the gap without exact exchange is narrow or closed, as it is here, HSE06's electronic permittivity can be far off.", "The remaining notes are on the crystal's structure and ground state.", "The crystal lies 17 meV per atom above another structure of this formula, one built by analogy with a form of Ca₂FeRuO₆, in space group P2_1/c.", "The crystal has moments on Ru, which has no U, and in our tests on such compounds the gap in r²SCAN+U was typically a third of HSE06's.", "The ground state leaves out spin–orbit coupling, which is strong on Ru, and can change or remove the moments, and with them the order and any gap."]}, "run_times": {"this_property": ["HSE06 single point (10 atoms, 4×4×4 k-mesh, spin-polarised): 17 s on 16 vCPUs (Intel Xeon).", "HSE06 DFPT permittivity and Born charges with their ground state (10 atoms, 4×4×4 k-mesh, further k-points of its own for the field's response, spin-polarised): 13 min on 16 vCPUs (Intel Xeon).", "Together these used 3.6 vCPU-hours."]}}